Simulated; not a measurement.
{"formula": "Cs2Pd3Se4", "space_group": "Fmmm", "property": "infrared spectrum", "method": {"name": "r²SCAN+rVV10, from the harmonic vibrations at Γ and the Born charges, with the response to a field in r²SCAN", "program": "dft", "known_error": "In our tests of r²SCAN on 200 measured infrared and Raman lines of 41 crystals, half of the frequencies were within 1.6% and nine in ten within 7%, soft ones worst, but no intensity was compared with a measurement."}, "notes": ["Only a few kinds of bond are examined in naming a mode's motion, so it may also stretch others.", "The lines are at their harmonic, transverse frequencies. Stability away from Γ wasn't calculated. Intensities are areas, averaged over directions and for a mole of the formula as it's written. A relative one has the largest as 100, and is null where symmetry forbids the line. Brackets give the direction of the field that is absorbed. Only the main shares of the kinetic energy are given.", "The remaining notes are on the crystal's structure and ground state.", "The gap in r²SCAN+rVV10 is typically 20 to 30% too narrow, by our tests."], "caution": "Some of these results are doubtful; see the notes after them.", "structure": {"cell": {"a": 6.489, "b": 11.108, "c": 14.085}, "sites": [["Cs", "8i", 0, 0, 0.346], ["Pd", "4a", 0, 0, 0], ["Pd", "8e", 0.25, 0.25, 0], ["Se", "16m", 0, 0.1677, 0.1152]], "relaxed_in": "r²SCAN+rVV10", "starting_structure": "a calculated one from the Materials Project"}, "values": {"infrared_active_lines": 13, "strongest_line_cm-1": 231, "its_intensity_km_per_mol": 71.0, "total_intensity_km_per_mol": 321, "highest_polar_longitudinal_frequency_cm-1": 249, "lines": [{"frequency_cm-1": 55, "symmetry": "B1u (∥ c)", "relative_intensity": 53, "raman_active": false, "kinetic_energy": "Cs 68%, Se 17%"}, {"frequency_cm-1": 55, "symmetry": "B3g", "relative_intensity": null, "raman_active": true, "kinetic_energy": "Cs 99%"}, {"frequency_cm-1": 62, "symmetry": "B2g", "relative_intensity": null, "raman_active": true, "kinetic_energy": "Cs 99%"}, {"frequency_cm-1": 63, "symmetry": "Ag", "relative_intensity": null, "raman_active": true, "kinetic_energy": "Cs 100%"}, {"frequency_cm-1": 64, "symmetry": "B3u (∥ a)", "relative_intensity": 58, "raman_active": false, "kinetic_energy": "Cs 70%, Se 15%"}, {"frequency_cm-1": 72, "symmetry": "B2u (∥ b)", "relative_intensity": 74, "raman_active": false, "kinetic_energy": "Cs 70%, Pd 15%"}, {"frequency_cm-1": 82, "symmetry": "B3u (∥ a)", "relative_intensity": 0, "raman_active": false, "kinetic_energy": "Pd 100%"}, {"frequency_cm-1": 94, "symmetry": "B1u (∥ c)", "relative_intensity": 2, "raman_active": false, "kinetic_energy": "Se 64%, Pd 34%"}, {"frequency_cm-1": 95, "symmetry": "Au", "relative_intensity": null, "raman_active": false, "kinetic_energy": "Se 66%, Pd 34%"}, {"frequency_cm-1": 116, "symmetry": "B3u (∥ a)", "relative_intensity": 0, "raman_active": false, "kinetic_energy": "Pd 83%, Se 17%"}, {"frequency_cm-1": 116, "symmetry": "B2u (∥ b)", "relative_intensity": 0, "raman_active": false, "kinetic_energy": "Pd 81%, Se 19%"}, {"frequency_cm-1": 128, "symmetry": "B2u (∥ b)", "relative_intensity": 1, "raman_active": false, "kinetic_energy": "Se 72%, Pd 27%"}, {"frequency_cm-1": 149, "symmetry": "B2g", "relative_intensity": null, "raman_active": true, "kinetic_energy": "Se 99%"}, {"frequency_cm-1": 150, "symmetry": "B3g", "relative_intensity": null, "raman_active": true, "kinetic_energy": "Se 99%"}, {"frequency_cm-1": 170, "symmetry": "B1g", "relative_intensity": null, "raman_active": true, "kinetic_energy": "Se 100%"}, {"frequency_cm-1": 171, "symmetry": "Ag", "relative_intensity": null, "raman_active": true, "kinetic_energy": "Se 100%"}, {"frequency_cm-1": 180, "symmetry": "B3g", "relative_intensity": null, "raman_active": true, "kinetic_energy": "Se 100%", "motion": "stretches Pd–Se"}, {"frequency_cm-1": 201, "symmetry": "Au", "relative_intensity": null, "raman_active": false, "kinetic_energy": "Pd 66%, Se 34%", "motion": "stretches Pd–Se"}, {"frequency_cm-1": 202, "symmetry": "B1u (∥ c)", "relative_intensity": 0, "raman_active": false, "kinetic_energy": "Pd 66%, Se 34%", "motion": "stretches Pd–Se"}, {"frequency_cm-1": 217, "symmetry": "Ag", "relative_intensity": null, "raman_active": true, "kinetic_energy": "Se 100%", "motion": "stretches Pd–Se"}, {"frequency_cm-1": 220, "symmetry": "B1u (∥ c)", "relative_intensity": 72, "raman_active": false, "kinetic_energy": "Se 50%, Pd 50%", "motion": "stretches Pd–Se"}, {"frequency_cm-1": 231, "symmetry": "B2u (∥ b)", "relative_intensity": 100, "raman_active": false, "kinetic_energy": "Pd 67%, Se 33%", "motion": "stretches Pd–Se"}, {"frequency_cm-1": 233, "symmetry": "B3u (∥ a)", "relative_intensity": 90, "raman_active": false, "kinetic_energy": "Pd 67%, Se 33%", "motion": "stretches Pd–Se"}, {"frequency_cm-1": 249, "symmetry": "B2u (∥ b)", "relative_intensity": 0, "raman_active": false, "kinetic_energy": "Pd 74%, Se 26%", "motion": "stretches Pd–Se"}]}, "ground_state": {"method": "r²SCAN+rVV10", "program": "dft", "energy_above_hull_meV_per_atom": 0, "magnetic_order": "none"}, "notes_on_the_results": {"notes": ["By symmetry, the optical modes are 3Ag + B1g + 2B2g + 3B3g, seen in Raman spectra alone; 4B1u + 5B2u + 4B3u, seen in infrared spectra alone; and 2Au, seen in neither.", "The second strongest line, at 233 cm⁻¹, is 90% as strong as the strongest, so a small error could make them change places.", "The Born charges, as means over directions and each element's atoms, are 1.48 for Cs, 0.45 for Pd and −1.08 for Se. A line's dipole needn't follow from the mean Born charges, since their principal values run from −0.38 to 1.23 for Pd.", "The remaining notes are on the crystal's structure and ground state.", "An estimate puts this formula's other structure higher. It rests on a stored DFT result in the DFT code's r²SCAN, shifted by a fit to the scale of the DFT code's r²SCAN+rVV10. Only the shift depends on a structure that a learned potential relaxed."]}, "run_times": {"this_property": ["r²SCAN+rVV10 finite-difference Γ-point phonons with their ground state (9 atoms, 5×5×5 k-mesh): 63 s on 16 vCPUs (AMD EPYC).", "r²SCAN DFPT permittivity and Born charges with their ground state (9 atoms, 5×5×5 k-mesh, further k-points of its own for the field's response): 19 s on 16 vCPUs (AMD EPYC).", "Together these used 22 vCPU-minutes."]}}